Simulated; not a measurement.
{"formula": "CaZnSi", "space_group": "P6_3/mmc", "property": "relaxed structure and formation energy", "method": {"name": "r²SCAN", "program": "dft", "known_error": "On alloys and other crystals with few anions or none in our tests, it missed measured formation enthalpies by 0.05 eV per atom and volumes by 1.5% on average. Its competing phases and elements may have used any of our builds. Put on one zero, their energies agreed within 0.13 meV per atom in nine of ten, but about one magnetic run in fifty ended in another state."}, "notes": ["The hull is built from a list of measured and predicted phases of these elements, in the same method. Most of those were relaxed by a learned potential and then loosely by DFT, which in a few left the potential's cell as it was.", "The states at the Fermi level are averaged over about 0.1 eV.", "The formation energy is relative to fcc Ca, hcp Zn and diamond Si."], "structure": {"cell": {"a": 4.195, "c": 8.285}, "sites": [["Ca", "2a", 0, 0, 0], ["Zn", "2c", "1/3", "2/3", 0.25], ["Si", "2d", "1/3", "2/3", 0.75]], "relaxed_in": "r²SCAN", "before_relaxation": {"source": "a calculated one from the Open Quantum Materials Database", "space_group": "P6_3mc", "cell": {"a": 4.251, "c": 7.87}, "sites": [["Ca", "2a", 0, 0, 0], ["Zn", "2b", "1/3", "2/3", 0.2461], ["Si", "2b", "1/3", "2/3", 0.759]]}}, "values": {"formation_energy_eV_per_atom": -0.53, "energy_above_hull_meV_per_atom": 0, "cohesive_energy_eV_per_atom": 3.27, "band_gap_eV": 0.0, "states_at_fermi_level_per_eV_per_atom": 0.14, "unenhanced_sommerfeld_coefficient_mJ_per_K2_per_mol_of_atoms": 0.32, "density_g_per_cm3": 3.51, "volume_Å3_per_atom": 21.04, "magnetic_order": "none", "dimensions_of_bonding": 3, "is_polar": false, "nearest_neighbours_Å": {"Zn–Si": 2.42, "Ca–Zn": 3.19}, "neighbours": {"Ca": "6 Zn at 3.19 Å and 6 Si at 3.19 Å", "Zn": "3 Si at 2.42 Å and 6 Ca at 3.19 Å", "Si": "3 Zn at 2.42 Å and 6 Ca at 3.19 Å"}, "lowest_mixture_of_other_formulas": [{"formula": "Ca3Zn4Si2", "space_group": "C2/m", "share_of_atoms": 0.5, "formation_energy_eV_per_atom": -0.433, "structure_is_from": "Alexandria"}, {"formula": "Ca3Zn2Si4", "space_group": "P-62m", "share_of_atoms": 0.5, "formation_energy_eV_per_atom": -0.519, "structure_is_from": "our own calculations"}], "energy_above_that_mixture_meV_per_atom": -53}, "notes_on_the_results": {"notes": ["DFT reaches this structure both by itself and after a learned potential has taken the relaxation's first steps. No distortion of lower symmetry was looked for, except any that an order of spins or orbitals brings, so the crystal may be unstable against one.", "The crystal's relaxation began in space group P6_3mc with 6 atoms in the primitive cell, and ended within 0.03 Å of the higher symmetry of space group P6_3/mmc.", "Learned potentials relaxed some other structures of this formula and put them higher, and DFT didn't calculate them, so one may still be lower. The nearest are in space groups Pnma and P-6m2, and are estimated to lie about 35 and 35 meV per atom higher.", "The relaxed crystal is itself among the listed phases, one from the Materials Project, and the Materials Project or the COD lists a sample in that entry's space group, which needn't be the relaxed crystal's.", "No lower state came from starting with parallel spins.", "It has no gap, as the valence and conduction bands overlap, by at least 0.48 eV."]}, "run_times": {"relaxation_and_ground_state": ["The learned potential PET-MAD, first guess at the structure, which DFT may not use (6 atoms): 10 s on 4 vCPUs (AMD EPYC).", "r²SCAN single point, 6 runs (6 atoms): from 5 s (405 k-points, light settings) to 10 s (405 k-points, spin-polarised, light settings) on 4 vCPUs (AMD EPYC), summing to 44 s.", "r²SCAN relaxation, 2 runs (6 atoms): 10 s (196 k-points, 5 steps) and 15 s (405 k-points, 6 steps) on 4 vCPUs (AMD EPYC).", "r²SCAN single point with band energies, 2 runs (6 atoms, 500 k-points): 7 s (bands at 12 k-points) and 12 s (bands at 158 k-points) on 4 vCPUs (AMD EPYC).", "r²SCAN single point with band energies (6 atoms, 500 k-points, bands at 442 k-points): 10 s on 16 vCPUs (AMD EPYC).", "Together these used 9.2 vCPU-minutes."]}}